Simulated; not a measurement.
{"formula": "Rb2PtI6", "space_group": "Fm-3m", "property": "orbital make-up of the electronic states", "method": {"name": "r²SCAN+rVV10, with Löwdin's projections of the states", "program": "our DFT code", "known_error": "In our tests on 61 crystals, our DFT code and VASP agreed within 0.05 eV on a centre and 1 point on a share nine times in ten, but another choice of orbitals often changes a share by 10 to 60% of itself, and typically moves a centre by 0.1 eV, or by 0.3 for an early metal's d and 0.7 for a metal's p."}, "notes": ["Our DFT code projects the states on free atoms' orbitals, made orthogonal by Löwdin's method, and our own script averages over energy, so counts and shares are approximate.", "A shell's centre is the mean energy of the middle 80% of its filled states, over all its element's atoms, and its marks are the means around their 10% and 90% points. Its count includes its share of the bonds, so a formally empty shell has one too.", "Energies are from the valence-band top, and states are counted down to −12 eV, or −17 for Rb 4p and I 5p. A shell may have gaps between its marks, so its centre is a mean and needn't be a level. Weight in a distant band can pull a mark far out, and the centre too.", "The shares of the highest filled and the lowest empty state are means over any states that are degenerate with them. Those within 0.3 eV can differ, since a flatter band nearby can outweigh that state.", "The rest of the states lies in shells that aren't named, such as most elements' outer s, or in no orbital, as between the atoms. Most metals' empty p shells aren't projected on, so their neighbours' counts and shares take in part of that weight.", "These states are calculated without spin–orbit coupling, which would split I 5p, Pt 5d and Rb 4p."], "caution": "The crystal's structure or ground state is in some doubt; see the notes after the results.", "structure": {"cell": {"a": 11.178}, "sites": [["Rb", "8c", 0.25, 0.25, 0.25], ["Pt", "4a", 0, 0, 0], ["I", "24e", 0.2403, 0, 0]], "relaxed_in": "r²SCAN+rVV10", "starting_structure": "a measured one from the Crystallography Open Database"}, "values": {"filled_shells": {"Rb 4p": {"electrons_per_atom": 6.0, "centre_eV": -10.3, "lower_mark_eV": -10.3, "upper_mark_eV": -10.3}, "Pt 5d": {"electrons_per_atom": 8.6, "centre_eV": -3.7, "lower_mark_eV": -4.6, "upper_mark_eV": -1.2}, "I 5p": {"electrons_per_atom": 5.3, "centre_eV": -1.75, "lower_mark_eV": -4.2, "upper_mark_eV": -0.5}}, "shares_within_0.3_eV_of_the_valence_band_top_percent": {"I 5p": 99, "the rest": 1}, "shares_within_0.3_eV_of_the_conduction_band_bottom_percent": {"I 5p": 59, "Pt 5d": 33, "the rest": 8}, "shares_of_the_highest_filled_state_percent": {"I 5p": 100}, "shares_of_the_lowest_empty_state_percent": {"I 5p": 55, "Pt 5d": 36, "the rest": 9}}, "ground_state": {"method": "r²SCAN+rVV10", "program": "our DFT code", "energy_above_hull_meV_per_atom": 0, "magnetic_order": "none"}, "notes_on_the_results": {"notes": ["The highest energy at which Rb 4p holds most of the states is −10.23 eV, and the next band begins 4.75 eV above that.", "The remaining notes are on the crystal's structure and ground state.", "An estimate puts this formula's other structure higher. It rests on a stored DFT result in our DFT code's r²SCAN, shifted by a fit to the scale of our DFT code's r²SCAN+rVV10. Only the shift depends on a structure that a learned potential relaxed.", "In r²SCAN+rVV10, a gap as narrow as this crystal's is often half the real one, or less."]}, "run_times": {"this_property": ["Our DFT code, r²SCAN+rVV10 single point with density of states (9 atoms, 5×5×5 k-mesh, 9×9×9 k-mesh for the density of states): 15 s on 16 vCPUs (AMD EPYC)."]}}